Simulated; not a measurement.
{"formula": "MgScGaO4", "space_group": "Imma", "property": "lattice thermal conductivity", "of": {"temperature_K": 300}, "method": {"name": "the phonons' Boltzmann equation with three-phonon, four-phonon and isotope scattering, and wave-like tunnelling between branches, on forces from r²SCAN", "program": "The DFT code, phono3py 4.13 and FourPhonon 1.3, with our own scripts for the force constants", "known_error": "In our test of r²SCAN near 300 K on 44 crystals that are bonded in three dimensions, it lay typically 13% above single crystals' measured values and 50% above polycrystals', and one in ten was off by a factor of 2."}, "notes": ["The conductivity is a mean over directions, for the perfect lattice as it is at 0 K, whether or not that survives to this temperature.", "The force constants were fitted to the forces in 100 randomly displaced supercells, with Born charges found by perturbation theory with r²SCAN.", "The strongest bonds set the cubic forces' share, which says little of a loosely held atom.", "The carriers' medians are weighted by the heat that each mode carries, and that of the free path needn't be the product of the other two. These medians follow whichever modes still carry the heat, so more scattering can raise them.", "Branches are counted from the lowest at each wavevector.", "The phonons' mesh has 630 wavevectors, and a listed mode's share of the heat is that of all its equivalent wavevectors together. The modes nearest Γ also stand for the longer waves that the mesh misses, so their shares, and those of the lowest frequencies, depend on the mesh.", "Tunnelling between branches is in the conductivity, and is left out of the shares of the heat and of the medians.", "The crystal is taken as perfectly ordered, and any mixing of its elements on one kind of site, as in a solid solution, would usually lower the conductivity, and greatly if their masses differ widely.", "An element's sites are numbered in the order in which the structure lists them.", "Wavevectors q are in the reciprocal axes of the conventional cell.", "The remaining notes are on the crystal's structure and ground state.", "The gap in r²SCAN is typically 20 to 30% too narrow, by our tests."], "values": {"conductivity_W_per_m_K": 29, "conductivity_by_axis_W_per_m_K": {"a": 30, "b": 30, "c": 28}, "isotopically_pure_conductivity_W_per_m_K": 29, "conductivity_in_100_nm_grains_W_per_m_K": 12, "conductivity_by_axis_within_one_100_nm_grain_W_per_m_K": {"a": 12, "b": 13, "c": 11}, "frequency_below_which_heat_is_carried_in_100_nm_grains_cm-1": {"50%": 125, "90%": 290}, "percent_of_heat_by_the_lowest_three_branches_in_100_nm_grains": 66, "lattice_thermal_diffusivity_mm2_per_s": 10, "isochoric_heat_capacity_MJ_per_m3_K": 2.83, "heat_carriers": {"median_free_path_nm": 180, "median_speed_km_per_s": 4.5, "median_lifetime_ps": 32, "percent_of_heat_capacity_that_carries_half_the_heat": 0.51}, "frequency_below_which_heat_is_carried_cm-1": {"50%": 83, "90%": 223}, "percent_of_heat_by_frequency_cm-1": {"0 to 50": 25, "50 to 100": 37, "100 to 150": 22, "150 to 200": 4, "200 to 250": 4, "250 to 300": 3, "over 300": 4}, "percent_of_heat_by_branch": {"1": 23, "2": 41, "3": 22, "4": 2, "5": 1, "6": 0, "7 to 42": 12}, "modes_that_carry_the_most_heat": [{"branch": 2, "at": "q = (1/9, 0, 0)", "equivalent_wavevectors": 2, "frequency_cm-1": 31, "speed_km_per_s": 4.9, "lifetime_ps": 380, "percent_of_heat": 4.0}, {"branch": 2, "at": "q = (0, 1/7, 0)", "equivalent_wavevectors": 2, "frequency_cm-1": 40, "speed_km_per_s": 5.0, "lifetime_ps": 220, "percent_of_heat": 3.4}, {"branch": 2, "at": "q = (1/9, 1/7, 1/5)", "equivalent_wavevectors": 8, "frequency_cm-1": 62, "speed_km_per_s": 4.8, "lifetime_ps": 85, "percent_of_heat": 3.3}, {"branch": 2, "at": "q = (0, 0, 1/5)", "equivalent_wavevectors": 2, "frequency_cm-1": 39, "speed_km_per_s": 4.9, "lifetime_ps": 230, "percent_of_heat": 3.3}, {"branch": 3, "at": "q = (1/9, 0, 0)", "equivalent_wavevectors": 2, "frequency_cm-1": 52, "speed_km_per_s": 8.2, "lifetime_ps": 110, "percent_of_heat": 3.1}, {"branch": 2, "at": "q = (1/9, 1/7, 0)", "equivalent_wavevectors": 4, "frequency_cm-1": 50, "speed_km_per_s": 4.8, "lifetime_ps": 140, "percent_of_heat": 3.1}, {"branch": 1, "at": "q = (0, 0, 1/5)", "equivalent_wavevectors": 2, "frequency_cm-1": 38, "speed_km_per_s": 4.7, "lifetime_ps": 200, "percent_of_heat": 2.8}, {"branch": 3, "at": "q = (1/9, 0, 1/5)", "equivalent_wavevectors": 4, "frequency_cm-1": 84, "speed_km_per_s": 8.1, "lifetime_ps": 43, "percent_of_heat": 2.7}], "heat_capacity_weighted_anharmonic_linewidth_percent_of_frequency": 1.0, "cubic_forces_at_classical_thermal_displacements_percent_of_harmonic": 17, "four_phonon_percent_of_heat_carrying_phonons_scattering": 3, "tunnelling_percent_of_conductivity": 2}, "structure": {"cell": {"a": 5.943, "b": 6.068, "c": 8.454}, "sites": [["Mg", "4c", 0.25, 0.25, 0.25], ["Sc", "4a", 0, 0, 0], ["Ga", "4e", 0, 0.25, 0.6293], ["O", "8h", 0, 0.007, 0.2468], ["O", "8i", 0.2435, 0.25, 0.0031]], "relaxed_in": "r²SCAN", "starting_structure": "a calculated one from the Alexandria database"}, "ground_state": {"method": "r²SCAN", "program": "dft", "energy_above_hull_meV_per_atom": 36, "magnetic_order": "none"}, "notes_on_the_results": {"notes": ["The conductivity would be 3% higher without four-phonon scattering, and unchanged in the relaxation-time approximation.", "Our own correction for the longest sound waves, which phono3py's mesh samples poorly, gives 16% of the conductivity.", "The grains' walls are taken to scatter every phonon. The conductivity in grains includes 0.49 W/(m K) of tunnelling, which was calculated again with the walls' scattering added to the modes' widths. The values by axis within one grain include tunnelling.", "By the fitted force constants, the lowest optical mode at Γ is 151 cm⁻¹, with 66% of its kinetic energy on Sc, 20% on Mg and 13% on O (13% on O1); and the lowest mode of the waves that double the cell, at q = (1/2, 0, 1/2), is 115 cm⁻¹, with 35% of its kinetic energy on Sc, 34% on Ga and 25% on O (14% on O1 and 11% on O2). A mode can be low because its atoms are heavy, so these shares needn't show which atom is held most loosely.", "A separate calculation of its harmonic spectrum, by frozen waves, found no imaginary mode at its own wavevectors."]}, "run_times": {"this_property": ["Drawing of randomly displaced supercells: 2 s on 4 vCPUs (AMD EPYC).", "r²SCAN single point, 78 runs: from 10 s (42 atoms, 4 k-points) to 25 s (70 atoms, 4 k-points) on 4 vCPUs (AMD EPYC), summing to 24 min.", "r²SCAN single point, 26 runs: from 8 s (56 atoms, 2×2×2 k-mesh) to 18 s (70 atoms, 12 k-points) on 16 vCPUs (AMD EPYC), summing to 4.8 min.", "r²SCAN DFPT permittivity and Born charges with their ground state (14 atoms, 4×4×4 k-mesh, further k-points of its own for the field's response): 10 s on 16 vCPUs (AMD EPYC).", "phono3py and FourPhonon, phonon Boltzmann transport with three-phonon scattering and randomly sampled four-phonon processes, after a fit of force constants to given forces (14 atoms, 630 three-phonon q-points): 3.6 min on 16 vCPUs (AMD EPYC).", "Together these used 3.9 vCPU-hours."]}}